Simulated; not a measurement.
{"material": "I4/mcm Ni₂B(101) on I4/mmm In(001)", "family": "joints between two conductors", "design": {"substrate": "In", "film": "Ni2B", "fit": 1}, "method": "One abrupt interface between two stoichiometric slabs in vacuum, at 0 K, with the film strained to the substrate. Indices are on the axes of each space group's standard setting. Each crystal was relaxed beforehand in r²SCAN+rVV10 in VASP. The learned potential PET-MAD ranked its faces and endings, and with D3 chose the arrangement, and but for magnetic metals and some other magnets set the film's thinning and inner displacements and each slab's far face, which DFT holds as they are. r²SCAN+rVV10 in our DFT code (PAW, 480 eV, dipole correction) relaxed up to 6 Å on each side of the interface, and the same atoms of each slab alone, for up to three pairs of endings. The values are those of the pair with the highest work of separation less the cost of its two cuts, which is the potential's less what the bare slabs gain in DFT.", "check_against_measurements": {"summary": "The works were compared with published values for 30 pairs. The 6 pairs of solid elements, whose values rest on estimated surface energies, were 0.27 J/m² off (root mean square), but the 24 of a metal on a carbide, nitride or boride, mostly measured as liquid drops and then raised by 28% (the median by which the solid metals' calculated surface energies exceed their liquids' measured surface tensions), were 1.3 J/m² too high on average, and their differences hardly beat predicting none (1.15 against 1.26 J/m²). The work functions of 41 faces, nearly all of elements, were 0.31 eV off, and 0.11 eV too low on average. Works between other compounds, and the distance, are unchecked. About a fifth of the library was added after this comparison: most of its magnets, ordered alloys and semimetals, every crystal of over 24 atoms, and those with Pr, Nd or a noble gas.", "properties": {"work of separation": {"bar": "missed, with an error in a change of 1.18 J/m², against a bar of 0.45 and 1.44 for predicting no change", "least_change_taken_as_resolved": "1.45 J/m²"}, "contact potential": {"bar": "missed, with an error in a change of 0.41 eV, against a bar of 0.30 and 0.82 for predicting no change", "least_change_taken_as_resolved": "0.45 eV"}}}, "warnings": ["Nothing tests how far the two crystals would react in time, or whether this interface could be grown. Other faces, endings or oxygen contents can give very different values."], "caution": "Some of these results are doubtful; see the notes after them.", "substrate": {"formula": "In", "space_group": "I4/mmm", "face": "(001)", "cells_in_the_ending": 1, "outer_planes_before_relaxing": "In, In at 2.4 Å", "bare_work_function_eV": 4.04}, "film": {"formula": "Ni2B", "space_group": "I4/mcm", "face": "(101)", "cells_in_the_ending": 1, "outer_planes_before_relaxing": "NiB, Ni at 0.5 Å, NiB at 1.7 Å, Ni at 2.1 Å", "on_the_relaxed_bare_face": "each element's outermost atom lies at a depth of 0.0 Å for Ni and 0.3 Å for B", "note": "The lattice lengths are the unstrained crystal's, and the bare levels the strained film's.", "bare_work_function_eV": 4.96}, "fit": "4 cells of Ni₂B(101) on 6 of In(001), with [10-1] along [100], in 65.6 Å² and 114 atoms; the film is strained by +2.3% and +0.8% in the plane and −1.2% along its normal", "values": {"work_of_separation_J_per_m2": 2.7, "shortest_distance_across_A": 2.43, "contact_potential_eV": 0.92}, "standard_errors": {}, "definitions": {"work_of_separation_J_per_m2": "The energy to part the interface into two relaxed slabs, with the film still strained.", "shortest_distance_across_A": "The shortest distance between an atom of the substrate and one of the film.", "contact_potential_eV": "The film's work function less the substrate's, on the bare faces that join."}, "search": ["the learned potential PET-MAD, with D3's dispersion, relaxed 32 placings, and has a work of separation of 2.75 J/m² for this one", "Ni₂B ends, before relaxing and in one cell of its face, in NiB, Ni at 0.5 Å, NiB at 1.7 Å, Ni at 2.1 Å"], "other_endings": [], "bonding": "shortest distance across 2.43 Å (B–In, the film's atom first); contacts within 1.17 times their covalent radii and 0.7 Å of both atoms' shortest: B–In 6.1 per nm² at 2.43–2.48 Å, Ni–In 33.5 per nm² at 2.49–3.06 Å", "structure": {"cell_A": [[6.614, 0.0, 0.0], [0.0, 9.921, 0.0], [0.0, 0.0, 34.56]], "symbols": "In In In In In In In In In In In In In In In In In In In In In In In In In In In In In In Ni B Ni Ni B Ni Ni B Ni Ni B Ni Ni B Ni Ni B Ni Ni B Ni Ni B Ni Ni B Ni Ni B Ni Ni B Ni Ni B Ni Ni B Ni Ni B Ni Ni B Ni Ni B Ni Ni B Ni Ni B Ni Ni B Ni Ni B Ni Ni B Ni Ni B Ni Ni B Ni Ni B Ni Ni B Ni Ni B Ni Ni B Ni Ni B Ni", "substrate_atoms": 30, "positions_from_the_learned_potential_A": [[0.0, 9.92, 6.72], [1.65, 1.65, 9.07], [0.0, 0.0, 11.43], [1.61, 1.53, 13.97], [4.8, 0.59, 16.51], [0.0, 3.31, 6.72], [1.65, 4.96, 9.07], [0.0, 3.31, 11.43], [1.65, 4.79, 13.57], [5.14, 3.57, 16.08], [0.0, 6.61, 6.72], [1.65, 8.26, 9.07], [0.0, 6.61, 11.43], [1.65, 8.22, 13.59], [5.34, 6.62, 16.33], [3.31, 9.92, 6.72], [4.96, 1.65, 9.07], [3.31, 0.0, 11.43], [4.91, 1.74, 13.63], [1.73, 8.97, 16.4], [3.31, 3.31, 6.72], [4.96, 4.96, 9.07], [3.31, 3.31, 11.43], [4.96, 5.2, 13.63], [1.57, 3.09, 16.51], [3.31, 6.61, 6.72], [4.96, 8.26, 9.07], [3.31, 6.61, 11.43], [4.97, 8.53, 14.01], [2.18, 6.03, 16.09], [4.73, 4.94, 27.84], [3.34, 6.54, 27.6], [5.31, 7.47, 27.45], [3.29, 8.22, 26.41], [1.95, 6.56, 26.13], [3.9, 5.74, 25.8], [5.2, 7.4, 24.79], [0.54, 6.54, 24.54], [2.5, 7.4, 24.28], [3.79, 5.72, 23.23], [5.75, 6.57, 22.96], [4.4, 8.2, 22.7], [2.39, 7.39, 21.66], [4.35, 6.54, 21.39], [6.3, 7.41, 21.13], [4.26, 8.18, 20.11], [2.92, 6.57, 19.76], [4.91, 5.77, 19.51], [6.26, 7.48, 18.5], [1.55, 6.57, 18.42], [3.47, 7.46, 17.95], [4.73, 9.9, 27.84], [3.34, 1.58, 27.6], [5.31, 2.51, 27.45], [3.29, 3.26, 26.41], [1.95, 1.6, 26.13], [3.9, 0.78, 25.8], [5.2, 2.44, 24.79], [0.54, 1.58, 24.54], [2.5, 2.44, 24.28], [3.79, 0.76, 23.23], [5.75, 1.61, 22.96], [4.4, 3.24, 22.7], [2.39, 2.45, 21.65], [4.36, 1.59, 21.4], [6.31, 2.46, 21.11], [4.27, 3.25, 20.14], [2.94, 1.62, 19.78], [4.93, 0.83, 19.56], [6.24, 2.51, 18.35], [1.59, 1.55, 18.41], [3.57, 2.47, 17.99], [1.42, 7.42, 27.84], [0.03, 9.02, 27.6], [2.01, 0.03, 27.45], [6.6, 0.78, 26.41], [5.25, 9.04, 26.13], [0.59, 8.22, 25.8], [1.89, 9.88, 24.79], [3.85, 9.02, 24.54], [5.81, 9.88, 24.28], [0.48, 8.2, 23.23], [2.44, 9.05, 22.96], [1.09, 0.76, 22.7], [5.7, 9.88, 21.66], [1.05, 9.02, 21.4], [3.02, 9.89, 21.13], [0.99, 0.77, 20.16], [6.25, 9.07, 19.82], [1.64, 8.27, 19.55], [2.97, 0.02, 18.43], [4.9, 9.0, 18.42], [0.18, 0.04, 18.07], [1.42, 2.46, 27.84], [0.03, 4.06, 27.6], [2.01, 4.99, 27.45], [6.6, 5.74, 26.41], [5.25, 4.08, 26.13], [0.59, 3.26, 25.8], [1.89, 4.92, 24.79], [3.85, 4.06, 24.54], [5.81, 4.92, 24.28], [0.48, 3.24, 23.23], [2.44, 4.09, 22.96], [1.09, 5.72, 22.7], [5.7, 4.92, 21.64], [1.04, 4.06, 21.39], [2.99, 4.94, 21.11], [0.94, 5.7, 20.1], [6.23, 4.1, 19.73], [1.6, 3.28, 19.52], [2.9, 4.96, 18.41], [4.84, 4.09, 18.43], [0.21, 5.0, 17.9]], "relaxed_positions_A": [[0.0, 9.92, 6.72], [1.65, 1.65, 9.07], [0.0, 0.0, 11.43], [1.65, 1.43, 14.0], [4.82, 0.6, 16.51], [0.0, 3.31, 6.72], [1.65, 4.96, 9.07], [0.0, 3.31, 11.43], [1.6, 4.71, 13.62], [5.1, 3.56, 16.08], [0.0, 6.61, 6.72], [1.65, 8.26, 9.07], [0.0, 6.61, 11.43], [1.62, 8.13, 13.61], [5.3, 6.62, 16.3], [3.31, 9.92, 6.72], [4.96, 1.65, 9.07], [3.31, 0.0, 11.43], [4.96, 1.71, 13.65], [1.76, 9.06, 16.37], [3.31, 3.31, 6.72], [4.96, 4.96, 9.07], [3.31, 3.31, 11.43], [4.93, 5.13, 13.62], [1.58, 3.15, 16.51], [3.31, 6.61, 6.72], [4.96, 8.26, 9.07], [3.31, 6.61, 11.43], [4.95, 8.51, 13.96], [2.15, 6.1, 16.06], [4.73, 4.96, 27.85], [3.34, 6.56, 27.61], [5.32, 7.49, 27.46], [3.29, 8.24, 26.42], [1.95, 6.58, 26.14], [3.9, 5.76, 25.81], [5.2, 7.42, 24.79], [0.55, 6.56, 24.55], [2.5, 7.42, 24.29], [3.79, 5.74, 23.23], [5.75, 6.59, 22.97], [4.4, 8.22, 22.7], [2.4, 7.4, 21.66], [4.36, 6.55, 21.4], [6.31, 7.42, 21.13], [4.26, 8.19, 20.12], [2.93, 6.57, 19.77], [4.92, 5.78, 19.52], [6.29, 7.49, 18.46], [1.57, 6.58, 18.42], [3.47, 7.48, 17.96], [4.73, 9.92, 27.85], [3.34, 1.6, 27.61], [5.32, 2.53, 27.46], [3.29, 3.28, 26.42], [1.95, 1.62, 26.14], [3.9, 0.8, 25.81], [5.2, 2.46, 24.79], [0.55, 1.6, 24.55], [2.5, 2.46, 24.29], [3.79, 0.78, 23.23], [5.75, 1.63, 22.97], [4.4, 3.26, 22.7], [2.39, 2.46, 21.65], [4.36, 1.6, 21.41], [6.31, 2.47, 21.12], [4.28, 3.25, 20.14], [2.95, 1.63, 19.8], [4.94, 0.84, 19.57], [6.26, 2.52, 18.32], [1.6, 1.56, 18.41], [3.57, 2.49, 18.0], [1.42, 7.44, 27.85], [0.04, 9.04, 27.61], [2.01, 0.05, 27.46], [6.6, 0.8, 26.42], [5.25, 9.06, 26.14], [0.59, 8.24, 25.81], [1.89, 9.9, 24.79], [3.85, 9.04, 24.55], [5.81, 9.9, 24.29], [0.48, 8.22, 23.23], [2.44, 9.07, 22.97], [1.1, 0.78, 22.7], [5.7, 9.89, 21.67], [1.06, 9.04, 21.41], [3.02, 9.9, 21.13], [1.0, 0.78, 20.16], [6.26, 9.06, 19.83], [1.64, 8.27, 19.56], [2.99, 0.03, 18.42], [4.92, 9.01, 18.43], [0.19, 0.04, 18.08], [1.42, 2.48, 27.85], [0.04, 4.08, 27.61], [2.01, 5.01, 27.46], [6.6, 5.76, 26.42], [5.25, 4.1, 26.14], [0.59, 3.28, 25.81], [1.89, 4.94, 24.79], [3.85, 4.08, 24.55], [5.81, 4.94, 24.29], [0.48, 3.26, 23.23], [2.44, 4.11, 22.97], [1.1, 5.74, 22.7], [5.7, 4.93, 21.65], [1.05, 4.08, 21.4], [2.99, 4.95, 21.11], [0.95, 5.71, 20.1], [6.24, 4.1, 19.74], [1.61, 3.29, 19.52], [2.94, 4.98, 18.36], [4.87, 4.1, 18.44], [0.19, 5.02, 17.89]], "largest_force_eV_per_A": 0.025}, "notes_on_the_results": {"warnings": ["The joined cell has rearranged, moving an atom of In in In by 1.9 Å, and another search could end elsewhere.", "The calculated cell of In differs in shape from its measured one by over 5%, so the fit and the strains may not be the real crystal's."]}, "run_times": ["structure search with the learned potential PET-MAD and D3 (114 atoms): 201 s on 16 vCPUs (AMD EPYC).", "r²SCAN+rVV10 relaxation of a slab in our DFT code, 3 runs (30 to 114 atoms): 26 to 236 s each on 16 vCPUs (AMD EPYC).", "r²SCAN+rVV10 single point of a slab in our DFT code, 3 runs (30 to 114 atoms): 31 to 319 s each on 16 vCPUs (AMD EPYC, Intel Xeon)."]}